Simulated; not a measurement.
{"formula": "AgCu3In4Te8", "space_group": "P1", "property": "orbital make-up of the electronic states", "method": {"name": "r²SCAN+rVV10, with Löwdin's projections of the states", "program": "our DFT code", "known_error": "In our tests on 61 crystals, our DFT code and VASP agreed within 0.05 eV on a centre and 1 point on a share nine times in ten, but another choice of orbitals often changes a share by 10 to 60% of itself, and typically moves a centre by 0.1 eV, or by 0.3 for an early metal's d and 0.7 for a metal's p."}, "notes": ["Our DFT code projects the states on free atoms' orbitals, made orthogonal by Löwdin's method, and our own script averages over energy, so counts and shares are approximate.", "A shell's centre is the mean energy of the middle 80% of its filled states, over all its element's atoms, and its marks are the means around their 10% and 90% points. Its count includes its share of the bonds, so a formally empty shell has one too.", "Energies are from the valence-band top, and states are counted down to −12 eV, or −17 for In 5s, In 5p, Te 5s and Te 5p. A shell may have gaps between its marks, so its centre is a mean and needn't be a level. Weight in a distant band can pull a mark far out, and the centre too.", "The shares of the highest filled and the lowest empty state are means over any states that are degenerate with them. Those within 0.3 eV can differ, since a flatter band nearby can outweigh that state.", "The rest of the states lies in shells that aren't named, such as most elements' outer s, or in no orbital, as between the atoms. Most metals' empty p shells aren't projected on, so their neighbours' counts and shares take in part of that weight.", "These states are calculated without spin–orbit coupling, which would split In 5p and Te 5p, and could mix or swap the make-up of the band edges.", "The remaining notes are on the crystal's structure and ground state.", "The ground state's two gaps alone don't show whether spin–orbit coupling has inverted the bands.", "r²SCAN+rVV10 puts Cu's and Ag's filled d levels too high, so such a compound's gap is typically 0.6 to 1.1 eV too narrow, and can close.", "With spin–orbit coupling a gap in r²SCAN+rVV10 is usually too narrow, unless the bands are inverted, so it needn't be nearer the real one than the gap without."], "caution": "Some of these results are doubtful; see the notes after them.", "values": {"filled_shells": {"Ag 4d": {"electrons_per_atom": 9.9, "centre_eV": -4.17, "lower_mark_eV": -4.8, "upper_mark_eV": -2.4}, "Cu 3d": {"electrons_per_atom": 9.8, "centre_eV": -2.22, "lower_mark_eV": -3.4, "upper_mark_eV": -1.1}, "In 5s": {"electrons_per_atom": 1.2, "centre_eV": -6.39, "lower_mark_eV": -11.5, "upper_mark_eV": -3.2}, "In 5p": {"electrons_per_atom": 1.7, "centre_eV": null, "lower_mark_eV": null, "upper_mark_eV": -1.5}, "Te 5s": {"electrons_per_atom": 1.7, "centre_eV": -11.61, "lower_mark_eV": -12.3, "upper_mark_eV": -8.2}, "Te 5p": {"electrons_per_atom": 4.5, "centre_eV": -3.13, "lower_mark_eV": -5.6, "upper_mark_eV": -0.9}}, "shares_within_0.3_eV_of_the_valence_band_top_percent": {"Te 5p": 65, "Cu 3d": 26, "Ag 4d": 3, "In 5p": 2, "Te 5s": 1, "the rest": 3}, "shares_within_0.3_eV_of_the_conduction_band_bottom_percent": {"In 5s": 32, "Te 5p": 27, "Te 5s": 20, "Cu 3d": 2, "the rest": 18}, "shares_of_the_highest_filled_state_percent": {"Te 5p": 68, "Cu 3d": 25, "Ag 4d": 3, "Te 5s": 1, "In 5p": 1, "the rest": 3}, "shares_of_the_lowest_empty_state_percent": {"In 5s": 35, "Te 5s": 25, "Te 5p": 18, "Cu 3d": 1, "the rest": 22}}, "structure": {"cell": {"a": 6.255, "b": 7.669, "c": 11.719, "alpha": 77.33, "beta": 74.52, "gamma": 65.94}, "sites": [["Ag", "1a", 0, 0, 0], ["Cu", "1a", -0.002, 0.5024, 0.4978], ["Cu", "1a", 0.7463, 0.1274, 0.3798], ["Cu", "1a", 0.7517, 0.6254, 0.8675], ["In", "1a", 0.2471, 0.3764, 0.1273], ["In", "1a", 0.2506, 0.8768, 0.6197], ["In", "1a", 0.5002, 0.2561, 0.7444], ["In", "1a", 0.4981, 0.7466, 0.2529], ["Te", "1a", 0.0875, 0.813, 0.4357], ["Te", "1a", 0.1013, 0.3305, 0.9322], ["Te", "1a", 0.3682, 0.2085, 0.5452], ["Te", "1a", 0.4005, 0.6872, 0.0475], ["Te", "1a", 0.6386, 0.064, 0.1994], ["Te", "1a", 0.6573, 0.5658, 0.6828], ["Te", "1a", 0.8674, 0.9218, 0.8163], ["Te", "1a", 0.8731, 0.4206, 0.3301]], "relaxed_in": "r²SCAN+rVV10", "starting_structure": "a calculated one from the Materials Project"}, "ground_state": {"method": "r²SCAN+rVV10", "program": "our DFT code", "energy_above_hull_meV_per_atom": 2, "magnetic_order": "none"}, "notes_on_the_results": {"notes": ["Part of In 5p lies far down, among the s bands, which pull its lower mark down to −11.7 eV, and can pull its centre too, which comes out at −4.89 eV, so neither is given as a value.", "At the conduction-band bottom the band is so light that few k-points lie near it, so the shares within 0.3 eV of it may be off by 10 points."]}, "run_times": {"this_property": ["Our DFT code, r²SCAN+rVV10 single point with density of states (16 atoms, 90 k-points, 400-point k-mesh for the density of states): 2.8 min on 16 vCPUs (AMD EPYC)."]}}